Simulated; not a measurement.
{"formula": "Ba6BiSb2P", "space_group": "P2_1/c", "property": "Bader charges", "method": {"name": "r²SCAN+rVV10, with Bader's analysis of the density", "program": "our DFT code", "known_error": "In our tests on over 100 crystals, our DFT code's and VASP's mean charges of an element differed by 0.01 e in the median, and by about 0.3 e at most, in perchlorates, where our DFT code's match a calculation with all the electrons."}, "notes": ["A Bader charge is not an oxidation state: in a salt it's usually smaller, and in an alloy it also counts how the atoms share the space.", "Our own script averages the atoms' charges, and gives any maximum of the density on a bond between two like atoms of a non-metal or metalloid to those atoms.", "The values leave out spin–orbit coupling.", "The remaining notes are on the crystal's structure and ground state.", "Without spin–orbit coupling, the gap in r²SCAN+rVV10 of a compound of Pb, Bi or Po can be far wider than the real one, as it is in PbTe and Bi₂Te₃.", "With spin–orbit coupling a gap in r²SCAN+rVV10 is usually too narrow, so it needn't be nearer the real one than the gap without."], "values": {"mean_charges_e": {"Ba": 1.27, "Bi": -1.83, "Sb": -1.92, "P": -1.94}, "mean_basin_volumes_Å3": {"Ba": 34.7, "Bi": 63.9, "Sb": 68.0, "P": 45.5}}, "structure": {"cell": {"a": 8.421, "b": 9.082, "c": 14.518, "beta": 125.22}, "sites": [["Ba", "4e", 0.1284, 0.1771, 0.4326], ["Ba", "4e", 0.2543, 0.6977, 0.4262], ["Ba", "4e", 0.4099, 0.0759, 0.2615], ["Bi", "2a", 0, 0, 0], ["Sb", "4e", 0.22, 0.0816, 0.7485], ["P", "2d", 0.5, 0, 0.5]], "relaxed_in": "r²SCAN+rVV10", "starting_structure": "a calculated one from the Alexandria database"}, "ground_state": {"method": "r²SCAN+rVV10", "program": "our DFT code", "energy_above_hull_meV_per_atom": 67, "magnetic_order": "none"}, "run_times": {"this_property": ["Our DFT code, r²SCAN+rVV10 single point with Bader charges (20 atoms, 54 k-points): 33 s on 16 vCPUs (AMD EPYC)."]}}